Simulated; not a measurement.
{"formula": "Fr3H2Br", "space_group": "P-3m1", "property": "electric field gradients and quadrupole couplings", "method": {"name": "r²SCAN+rVV10", "program": "dft", "known_error": "In our tests on 74 crystals, 83 quadrupole couplings of various elements lay typically 10% from the measured ones, and within 25% four times in five, though small ones can be far off."}, "notes": ["The gradients are for atoms at rest. Vzz is the tensor's principal value of largest size. A coupling is the size of eQVzz/h, for the isotope's tabulated quadrupole moment Q (Stone, IAEA, INDC(NDS)-0833, 2021). A site's number counts its element's sites in the structure's order.", "We haven't compared a gradient at Fr1 and Fr2 with measurement, so the known error doesn't cover it.", "Our tests had no ²H.", "The values leave out spin–orbit coupling.", "The remaining notes are on the crystal's structure and ground state.", "Nearly all the compounds of Fr from which the hull is built are copies of like elements' compounds, so a missing competing phase is likelier than usual.", "The gap in r²SCAN+rVV10 is typically 20 to 30% too narrow, by our tests."], "structure": {"cell": {"a": 4.735, "c": 11.801}, "sites": [["Fr", "1a", 0, 0, 0], ["Fr", "2d", "1/3", "2/3", 0.2984], ["H", "2d", "1/3", "2/3", 0.8504], ["Br", "1b", 0, 0, 0.5]], "relaxed_in": "r²SCAN+rVV10", "starting_structure": "a guess, made by putting other elements into another crystal's structure, with its cell estimated from like compounds, by learned potentials and a fit to DFT's volumes"}, "values": {"sites": {"Fr1": {"Vzz_1e21_V_per_m2": 9.78, "asymmetry": 0.0}, "Fr2": {"Vzz_1e21_V_per_m2": -3.82, "asymmetry": 0.0}, "H": {"Vzz_1e21_V_per_m2": -0.013, "asymmetry": 0.0, "isotope": "2H", "quadrupole_coupling_size_MHz": 0.0009, "highest_NQR_line_MHz": 0.0007}, "Br": {"Vzz_1e21_V_per_m2": 2.11, "asymmetry": 0.0, "Vzz_axis": "along c", "isotope": "79Br", "quadrupole_coupling_size_MHz": 15.7, "highest_NQR_line_MHz": 7.87}}}, "ground_state": {"method": "r²SCAN+rVV10", "program": "dft", "energy_above_hull_meV_per_atom": 30, "magnetic_order": "none"}, "notes_on_the_results": {"notes": ["By Löwdin's projections, Br's p orbital along the axis of Vzz holds 1.92 electrons, and the two across it 1.93 each on average. These counts move charge from anions to cations, so they compare only between sites with like neighbours, and to about 0.03 electron. In our tests an imbalance of under 0.2 electron followed the gradient poorly."]}, "run_times": {"this_property": ["r²SCAN+rVV10 single point with electric field gradients (6 atoms, 243 k-points): 25 s on 4 vCPUs (Intel Xeon).", "r²SCAN+rVV10 single point (6 atoms, 243 k-points): 33 s on 4 vCPUs (Intel Xeon).", "Together these used 3.9 vCPU-minutes."]}}